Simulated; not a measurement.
{"material": "monolayer Bi₂Te₃ on Tl(0001)", "family": "contacts to monolayer semiconductors", "design": {"channel": "Bi2Te3", "contact": "Tl", "face": null}, "system": "monolayer Bi₂Te₃ on Tl(0001)", "channel": "Bi₂Te₃", "contact": "Tl", "contact_structure": "hcp", "contact_face": "(0001)", "method": "One unstrained sheet on a slab of the contact, relaxed in r²SCAN+rVV10 by our DFT code, with 0.1 eV of Gaussian smearing, from a structure that the learned potential PET-MAD had chosen and relaxed. The Fermi level and the electrostatic potential are from r²SCAN+rVV10 single points in our DFT code. The work of separation is from r²SCAN+rVV10 single points on the whole and its two parts, in our DFT code. The free sheet's HSE06 band edges, from our DFT code, with spin–orbit shifts from HSE06 runs with and without the coupling in our DFT code, are placed by the electrostatic potential at the sheet's innermost atoms. The values are the cells' weighted mean. The sheet can shift the work function even of this contact's underside, so that is taken from a single point on each bare slab, with the contact's atoms left in place, in r²SCAN+rVV10 in our DFT code. The change in the vacuum level is counted from that bare underside too, so it includes any change that the sheet makes by moving the contact's top atoms. The check against measurements used spin–orbit shifts from r²SCAN+rVV10 in VASP, and wasn't repeated with the shifts that are used here.", "check_against_measurements": {"summary": "Against published spectra of 18 monolayers on clean conductors (such as those of Bruix et al.), hole barriers were 0.20 eV off (root mean square, and 0.64 at worst), and the change from one channel to another 0.13 eV off, while three monolayer transistors' electron barriers (Xing et al. and Liu et al.) were 0.16 to 0.63 eV under the calculated ones. The change from one contact to another is much less sure: in those spectra it was 0.23 eV off, no better than predicting no change (0.20), and in devices, mostly of thicker flakes that were calculated as one sheet, it was 0.34 eV off against 0.42, a gain that rests on one laboratory's series, with only 5 of 14 large calculated changes measured at half their size or more. One more measured contact gave no result, as its relaxation didn't settle. A later comparison, with one spectrum each of MoSSe, WSSe, PtTe₂, phosphorene, arsenene and PbI₂ (such as that of Sakano et al.), was worse: their hole barriers were 0.38 eV off (0.73 for phosphorene), and a change of channel 0.41 eV, against 0.73 for predicting none. Beyond those, only the dichalcogenides of Mo and W, PtSe₂, InSe and GaSe were compared. The other properties, the metallic compounds and most of the other contacts weren't.", "properties": {"electron barrier": {"bar": "missed, with an error of 0.23 eV in a change of contact in spectra, against 0.20 for predicting no change, though it met the bar in devices and, over all the spectra, for a change of channel", "least_change_taken_as_resolved": "0.45 eV"}, "hole barrier": {"bar": "missed, with an error of 0.23 eV in a change of contact in spectra, against 0.20 for predicting no change, though it met the bar in devices and, over all the spectra, for a change of channel", "least_change_taken_as_resolved": "0.45 eV"}}, "failed": {"a barrier's change between two contacts, against spectra": "an error in a change of 0.23 eV, against a bar of 0.40 and 0.20 for predicting no change, though it beat that against devices"}}, "limits": "This is an ideal, clean and static contact to an undoped sheet, unlike a metal that is evaporated straight onto one. The free sheet's edges are moved rigidly, which leaves out the contact's screening of the gap and the mixing of their states. Barriers read from transistors can be far lower. Only pure Fe, Co and Ni have spin, and no charge density wave is looked for, though a contact's free top layer can relax into one. A thin slab's work function and the change in its vacuum level swing with its thickness, and the sheet can settle differently on each slab. Here the two slabs' changes are 0.13 eV apart (3.7% of the work function).", "caution": "Some of these results are doubtful; see the notes after them.", "definitions": "The electron barrier is the sheet's conduction edge less the Fermi level, and the hole barrier the Fermi level less its valence edge. The spacing is between the two facing planes of atoms. The work of separation parts the two without letting either relax.", "free_sheet": {"structure": "quintuple layer", "lattice_A": [4.372, 4.372], "ionisation_energy_eV": 5.577, "electron_affinity_eV": 5.139}, "values": {"electron_barrier_eV": -1.001, "hole_barrier_eV": 1.439, "work_function_of_slab_underside_eV": 3.586, "vacuum_level_change_on_adding_sheet_eV": 0.607, "rigid_work_of_separation_J_per_m2": 0.471, "spacing_between_outer_planes_A": 3.086}, "cells": [{"contact_thickness": "4 planes", "contact_strains": [-0.0095, -0.0095], "area_A2": 198.65, "weight": 0.5, "values": {"electron_barrier_eV": -1.0, "hole_barrier_eV": 1.437, "work_function_of_slab_underside_eV": 3.508, "vacuum_level_change_on_adding_sheet_eV": 0.672, "rigid_work_of_separation_J_per_m2": 0.461, "spacing_between_outer_planes_A": 3.117}, "largest_force_eV_per_A": 0.019, "structure_from_learned_potential": {"cell_A": [[-0.0, 15.145, 0.0], [-13.116, -7.573, 0.0], [0.0, 0.0, 33.145]], "symbols": ["Bi", "Bi", "Te", "Te", "Te", "Bi", "Bi", "Te", "Te", "Te", "Bi", "Bi", "Te", "Te", "Te", "Bi", "Bi", "Te", "Te", "Te", "Bi", "Bi", "Te", "Te", "Te", "Bi", "Bi", "Te", "Te", "Te", "Bi", "Bi", "Te", "Te", "Te", "Bi", "Bi", "Te", "Te", "Te", "Bi", "Bi", "Te", "Te", "Te", "Bi", "Bi", "Te", "Te", "Te", "Bi", "Bi", "Te", "Te", "Te", "Bi", "Bi", "Te", "Te", "Te", "Tl", "Tl", "Tl", "Tl", "Tl", "Tl", "Tl", "Tl", "Tl", "Tl", "Tl", "Tl", "Tl", "Tl", "Tl", "Tl", "Tl", "Tl", "Tl", "Tl", "Tl", "Tl", "Tl", "Tl", "Tl", "Tl", "Tl", "Tl", "Tl", "Tl", "Tl", "Tl", "Tl", "Tl", "Tl", "Tl", "Tl", "Tl", "Tl", "Tl", "Tl", "Tl", "Tl", "Tl", "Tl", "Tl", "Tl", "Tl", "Tl", "Tl", "Tl", "Tl", "Tl", "Tl", "Tl", "Tl", "Tl", "Tl", "Tl", "Tl", "Tl", "Tl", "Tl", "Tl", "Tl", "Tl", "Tl", "Tl", "Tl", "Tl", "Tl", "Tl", "Tl", "Tl", "Tl", "Tl"], "positions_A": [[-19.458, 1.696, 24.431], [-19.458, 4.245, 20.321], [-17.271, 2.979, 22.322], [-19.456, 1.735, 18.551], [-19.458, 4.225, 26.145], [-15.086, 1.69, 24.422], [-15.095, 4.23, 20.302], [-12.911, 2.956, 22.306], [-15.064, 1.702, 18.543], [-15.09, 4.221, 26.13], [-17.274, 5.487, 24.425], [-17.294, 8.013, 20.306], [-15.092, 6.755, 22.304], [-17.286, 5.491, 18.519], [-17.281, 8.015, 26.142], [-19.465, 9.272, 24.431], [-19.485, 11.793, 20.313], [-17.286, 10.533, 22.306], [-19.501, 9.261, 18.541], [-19.468, 11.8, 26.141], [-12.904, 5.48, 24.408], [-12.894, 8.004, 20.3], [-10.717, 6.743, 22.305], [-12.909, 5.484, 18.518], [-12.908, 8.004, 26.129], [-15.094, 9.266, 24.42], [-15.078, 11.774, 20.314], [-12.894, 10.518, 22.319], [-15.1, 9.245, 18.532], [-15.096, 11.789, 26.141], [-17.276, 13.052, 24.427], [-17.266, 15.599, 20.318], [-15.085, 14.31, 22.309], [-17.279, 13.06, 18.594], [-17.273, 15.578, 26.141], [-8.532, 5.484, 24.422], [-8.522, 8.022, 20.31], [-6.346, 6.755, 22.309], [-8.558, 5.505, 18.541], [-8.529, 8.008, 26.142], [-10.714, 9.262, 24.423], [-10.702, 11.779, 20.317], [-8.521, 10.539, 22.322], [-10.714, 9.278, 18.517], [-10.719, 11.786, 26.144], [-12.904, 13.047, 24.431], [-12.896, 15.558, 20.311], [-10.72, 14.306, 22.323], [-12.882, 13.032, 18.541], [-12.909, 15.573, 26.142], [-8.53, 13.054, 24.438], [-8.551, 15.572, 20.318], [-6.355, 14.333, 22.322], [-8.535, 13.059, 18.532], [-8.539, 15.584, 26.145], [-10.722, 16.837, 24.424], [-10.728, 19.353, 20.302], [-8.552, 18.104, 22.32], [-10.722, 16.83, 18.517], [-10.725, 19.368, 26.13], [-11.764, -4.299, 15.538], [-8.364, -4.081, 15.546], [-10.403, -1.145, 15.557], [-12.535, 1.638, 15.524], [-6.862, -0.842, 15.558], [-8.898, 1.918, 15.523], [-11.036, 4.689, 15.549], [-3.404, -0.379, 15.523], [-5.376, 2.362, 15.417], [-7.534, 5.002, 15.426], [-9.688, 7.838, 15.512], [0.016, 0.032, 15.556], [-2.001, 2.905, 15.423], [-4.153, 5.57, 15.357], [-6.327, 8.198, 15.423], [-0.783, 6.118, 15.424], [-2.95, 8.771, 15.421], [-4.964, 11.471, 15.523], [-1.489, 11.951, 15.546], [-11.966, -2.391, 12.581], [-8.514, -1.993, 12.581], [-10.585, 0.797, 12.581], [-12.656, 3.587, 12.581], [-7.133, 1.196, 12.581], [-9.204, 3.986, 12.581], [-11.275, 6.776, 12.581], [-3.682, 1.594, 12.581], [-5.753, 4.384, 12.581], [-7.824, 7.174, 12.581], [-9.895, -5.181, 12.581], [-0.23, 1.993, 12.581], [-2.301, 4.783, 12.581], [-4.372, 7.573, 12.581], [-6.443, 10.363, 12.581], [-0.92, 7.971, 12.581], [-2.991, 10.761, 12.581], [-5.062, -1.594, 12.581], [-1.611, 13.95, 12.581], [-11.736, -4.384, 9.819], [-8.284, -3.986, 9.819], [-10.355, -1.196, 9.819], [-12.426, 1.594, 9.819], [-6.903, -0.797, 9.819], [-8.974, 1.993, 9.819], [-11.045, 4.783, 9.819], [-3.452, -0.399, 9.819], [-5.523, 2.391, 9.819], [-7.594, 5.181, 9.819], [-9.665, 7.971, 9.819], [0.0, 0.0, 9.819], [-2.071, 2.79, 9.819], [-4.142, 5.58, 9.819], [-6.213, 8.37, 9.819], [-0.69, 5.978, 9.819], [-2.761, 8.768, 9.819], [-4.832, 11.558, 9.819], [-1.381, 11.957, 9.819], [-11.966, -2.391, 7.0], [-8.514, -1.993, 7.0], [-10.585, 0.797, 7.0], [-12.656, 3.587, 7.0], [-7.133, 1.196, 7.0], [-9.204, 3.986, 7.0], [-11.275, 6.776, 7.0], [-3.682, 1.594, 7.0], [-5.753, 4.384, 7.0], [-7.824, 7.174, 7.0], [-9.895, -5.181, 7.0], [-0.23, 1.993, 7.0], [-2.301, 4.783, 7.0], [-4.372, 7.573, 7.0], [-6.443, 10.363, 7.0], [-0.92, 7.971, 7.0], [-2.991, 10.761, 7.0], [-5.062, -1.594, 7.0], [-1.611, 13.95, 7.0]]}, "structure_after_dft": {"cell_A": [[-0.0, 15.145, 0.0], [-13.116, -7.573, 0.0], [0.0, 0.0, 33.145]], "symbols": ["Bi", "Bi", "Te", "Te", "Te", "Bi", "Bi", "Te", "Te", "Te", "Bi", "Bi", "Te", "Te", "Te", "Bi", "Bi", "Te", "Te", "Te", "Bi", "Bi", "Te", "Te", "Te", "Bi", "Bi", "Te", "Te", "Te", "Bi", "Bi", "Te", "Te", "Te", "Bi", "Bi", "Te", "Te", "Te", "Bi", "Bi", "Te", "Te", "Te", "Bi", "Bi", "Te", "Te", "Te", "Bi", "Bi", "Te", "Te", "Te", "Bi", "Bi", "Te", "Te", "Te", "Tl", "Tl", "Tl", "Tl", "Tl", "Tl", "Tl", "Tl", "Tl", "Tl", "Tl", "Tl", "Tl", "Tl", "Tl", "Tl", "Tl", "Tl", "Tl", "Tl", "Tl", "Tl", "Tl", "Tl", "Tl", "Tl", "Tl", "Tl", "Tl", "Tl", "Tl", "Tl", "Tl", "Tl", "Tl", "Tl", "Tl", "Tl", "Tl", "Tl", "Tl", "Tl", "Tl", "Tl", "Tl", "Tl", "Tl", "Tl", "Tl", "Tl", "Tl", "Tl", "Tl", "Tl", "Tl", "Tl", "Tl", "Tl", "Tl", "Tl", "Tl", "Tl", "Tl", "Tl", "Tl", "Tl", "Tl", "Tl", "Tl", "Tl", "Tl", "Tl", "Tl", "Tl", "Tl", "Tl"], "positions_A": [[-19.46, 1.699, 24.33], [-19.465, 4.246, 20.223], [-17.275, 2.968, 22.257], [-19.456, 1.727, 18.482], [-19.456, 4.226, 26.041], [-15.097, 1.698, 24.327], [-15.094, 4.234, 20.219], [-12.911, 2.955, 22.243], [-15.071, 1.699, 18.482], [-15.087, 4.226, 26.036], [-17.279, 5.495, 24.329], [-17.292, 8.01, 20.224], [-15.093, 6.75, 22.24], [-17.282, 5.494, 18.449], [-17.278, 8.011, 26.04], [-19.469, 9.274, 24.331], [-19.486, 11.787, 20.235], [-17.284, 10.535, 22.257], [-19.495, 9.261, 18.471], [-19.473, 11.799, 26.043], [-12.908, 5.483, 24.322], [-12.896, 8.003, 20.217], [-10.718, 6.744, 22.241], [-12.907, 5.483, 18.442], [-12.905, 8.002, 26.034], [-15.089, 9.274, 24.326], [-15.078, 11.779, 20.235], [-12.9, 10.525, 22.253], [-15.099, 9.251, 18.471], [-15.093, 11.784, 26.043], [-17.278, 13.056, 24.329], [-17.274, 15.597, 20.24], [-15.092, 14.312, 22.26], [-17.281, 13.054, 18.525], [-17.271, 15.584, 26.043], [-8.535, 5.479, 24.327], [-8.53, 8.019, 20.228], [-6.346, 6.747, 22.26], [-8.552, 5.497, 18.478], [-8.533, 8.008, 26.04], [-10.71, 9.265, 24.328], [-10.699, 11.786, 20.222], [-8.523, 10.533, 22.263], [-10.711, 9.275, 18.449], [-10.719, 11.785, 26.041], [-12.905, 13.051, 24.331], [-12.897, 15.567, 20.228], [-10.723, 14.308, 22.266], [-12.885, 13.034, 18.474], [-12.908, 15.577, 26.041], [-8.532, 13.057, 24.337], [-8.552, 15.569, 20.222], [-6.353, 14.328, 22.264], [-8.532, 13.059, 18.437], [-8.541, 15.584, 26.041], [-10.729, 16.836, 24.33], [-10.734, 19.357, 20.219], [-8.545, 18.104, 22.257], [-10.722, 16.83, 18.448], [-10.729, 19.369, 26.036], [-11.753, -4.312, 15.388], [-8.33, -4.042, 15.399], [-10.376, -1.154, 15.41], [-12.479, 1.622, 15.37], [-6.87, -0.822, 15.408], [-8.899, 1.958, 15.385], [-11.017, 4.735, 15.378], [-3.42, -0.385, 15.376], [-5.416, 2.387, 15.31], [-7.535, 5.088, 15.296], [-9.666, 7.9, 15.364], [0.013, 0.029, 15.375], [-2.025, 2.876, 15.304], [-4.137, 5.582, 15.255], [-6.27, 8.266, 15.296], [-0.746, 6.076, 15.308], [-2.87, 8.768, 15.293], [-4.916, 11.492, 15.374], [-1.441, 11.944, 15.365], [-11.966, -2.391, 12.584], [-8.514, -1.993, 12.584], [-10.585, 0.797, 12.584], [-12.656, 3.587, 12.584], [-7.133, 1.196, 12.584], [-9.204, 3.986, 12.584], [-11.275, 6.776, 12.584], [-3.682, 1.594, 12.584], [-5.753, 4.384, 12.584], [-7.824, 7.174, 12.584], [-9.895, -5.181, 12.584], [-0.23, 1.993, 12.584], [-2.301, 4.783, 12.584], [-4.372, 7.573, 12.584], [-6.443, 10.363, 12.584], [-0.92, 7.971, 12.584], [-2.991, 10.761, 12.584], [-5.062, -1.594, 12.584], [-1.611, 13.95, 12.584], [-11.736, -4.384, 9.968], [-8.284, -3.986, 9.968], [-10.355, -1.196, 9.968], [-12.426, 1.594, 9.968], [-6.903, -0.797, 9.968], [-8.974, 1.993, 9.968], [-11.045, 4.783, 9.968], [-3.452, -0.399, 9.968], [-5.523, 2.391, 9.968], [-7.594, 5.181, 9.968], [-9.665, 7.971, 9.968], [0.0, 0.0, 9.968], [-2.071, 2.79, 9.968], [-4.142, 5.58, 9.968], [-6.213, 8.37, 9.968], [-0.69, 5.978, 9.968], [-2.761, 8.768, 9.968], [-4.832, 11.558, 9.968], [-1.381, 11.957, 9.968], [-11.966, -2.391, 7.247], [-8.514, -1.993, 7.247], [-10.585, 0.797, 7.247], [-12.656, 3.587, 7.247], [-7.133, 1.196, 7.247], [-9.204, 3.986, 7.247], [-11.275, 6.776, 7.247], [-3.682, 1.594, 7.247], [-5.753, 4.384, 7.247], [-7.824, 7.174, 7.247], [-9.895, -5.181, 7.247], [-0.23, 1.993, 7.247], [-2.301, 4.783, 7.247], [-4.372, 7.573, 7.247], [-6.443, 10.363, 7.247], [-0.92, 7.971, 7.247], [-2.991, 10.761, 7.247], [-5.062, -1.594, 7.247], [-1.611, 13.95, 7.247]]}}, {"contact_thickness": "5 planes", "contact_strains": [-0.0095, -0.0095], "area_A2": 198.65, "weight": 0.5, "values": {"electron_barrier_eV": -1.003, "hole_barrier_eV": 1.44, "work_function_of_slab_underside_eV": 3.663, "vacuum_level_change_on_adding_sheet_eV": 0.541, "rigid_work_of_separation_J_per_m2": 0.481, "spacing_between_outer_planes_A": 3.055}, "largest_force_eV_per_A": 0.016, "structure_from_learned_potential": {"cell_A": [[-0.0, 15.145, 0.0], [-13.116, -7.573, 0.0], [0.0, 0.0, 35.984]], "symbols": ["Bi", "Bi", "Te", "Te", "Te", "Bi", "Bi", "Te", "Te", "Te", "Bi", "Bi", "Te", "Te", "Te", "Bi", "Bi", "Te", "Te", "Te", "Bi", "Bi", "Te", "Te", "Te", "Bi", "Bi", "Te", "Te", "Te", "Bi", "Bi", "Te", "Te", "Te", "Bi", "Bi", "Te", "Te", "Te", "Bi", "Bi", "Te", "Te", "Te", "Bi", "Bi", "Te", "Te", "Te", "Bi", "Bi", "Te", "Te", "Te", "Bi", "Bi", "Te", "Te", "Te", "Tl", "Tl", "Tl", "Tl", "Tl", "Tl", "Tl", "Tl", "Tl", "Tl", "Tl", "Tl", "Tl", "Tl", "Tl", "Tl", "Tl", "Tl", "Tl", "Tl", "Tl", "Tl", "Tl", "Tl", "Tl", "Tl", "Tl", "Tl", "Tl", "Tl", "Tl", "Tl", "Tl", "Tl", "Tl", "Tl", "Tl", "Tl", "Tl", "Tl", "Tl", "Tl", "Tl", "Tl", "Tl", "Tl", "Tl", "Tl", "Tl", "Tl", "Tl", "Tl", "Tl", "Tl", "Tl", "Tl", "Tl", "Tl", "Tl", "Tl", "Tl", "Tl", "Tl", "Tl", "Tl", "Tl", "Tl", "Tl", "Tl", "Tl", "Tl", "Tl", "Tl", "Tl", "Tl", "Tl", "Tl", "Tl", "Tl", "Tl", "Tl", "Tl", "Tl", "Tl", "Tl", "Tl", "Tl", "Tl", "Tl", "Tl", "Tl", "Tl", "Tl", "Tl", "Tl"], "positions_A": [[-19.455, 1.687, 27.269], [-19.456, 4.235, 23.158], [-17.272, 2.969, 25.162], [-19.455, 1.723, 21.386], [-19.456, 4.216, 28.984], [-15.091, 1.682, 27.261], [-15.096, 4.222, 23.142], [-12.911, 2.947, 25.144], [-15.068, 1.693, 21.379], [-15.092, 4.213, 28.97], [-17.275, 5.483, 27.264], [-17.293, 8.008, 23.144], [-15.093, 6.746, 25.142], [-17.285, 5.485, 21.358], [-17.281, 8.01, 28.981], [-19.466, 9.266, 27.269], [-19.485, 11.785, 23.15], [-17.286, 10.527, 25.147], [-19.499, 9.256, 21.376], [-19.467, 11.793, 28.983], [-12.905, 5.471, 27.25], [-12.894, 7.996, 23.141], [-10.716, 6.735, 25.143], [-12.909, 5.475, 21.358], [-12.906, 7.996, 28.968], [-15.091, 9.261, 27.26], [-15.078, 11.766, 23.15], [-12.896, 10.512, 25.157], [-15.1, 9.24, 21.368], [-15.097, 11.781, 28.982], [-17.276, 13.044, 27.264], [-17.266, 15.591, 23.156], [-15.088, 14.3, 25.15], [-17.279, 13.053, 21.431], [-17.273, 15.569, 28.982], [-8.531, 5.472, 27.26], [-8.52, 8.011, 23.148], [-6.344, 6.745, 25.15], [-8.556, 5.495, 21.376], [-8.526, 7.997, 28.98], [-10.709, 9.252, 27.262], [-10.704, 11.771, 23.155], [-8.52, 10.53, 25.159], [-10.713, 9.267, 21.356], [-10.718, 11.776, 28.983], [-12.904, 13.037, 27.27], [-12.9, 15.549, 23.149], [-10.721, 14.298, 25.16], [-12.885, 13.024, 21.375], [-12.912, 15.563, 28.981], [-8.53, 13.045, 27.278], [-8.551, 15.566, 23.155], [-6.355, 14.324, 25.159], [-8.535, 13.05, 21.371], [-8.54, 15.577, 28.984], [-10.726, 16.826, 27.264], [-10.728, 19.345, 23.142], [-8.549, 18.096, 25.159], [-10.725, 16.822, 21.356], [-10.725, 19.358, 28.97], [-11.764, -4.301, 18.39], [-8.354, -4.084, 18.399], [-10.402, -1.145, 18.413], [-12.532, 1.636, 18.374], [-6.856, -0.835, 18.415], [-8.891, 1.929, 18.372], [-11.026, 4.695, 18.402], [-3.403, -0.376, 18.375], [-5.375, 2.372, 18.262], [-7.522, 5.016, 18.271], [-9.677, 7.842, 18.36], [0.016, 0.033, 18.409], [-2.006, 2.907, 18.268], [-4.148, 5.573, 18.212], [-6.312, 8.202, 18.267], [-0.782, 6.113, 18.267], [-2.94, 8.762, 18.266], [-4.954, 11.467, 18.368], [-1.485, 11.945, 18.394], [-11.966, -2.391, 15.434], [-8.514, -1.993, 15.434], [-10.585, 0.797, 15.434], [-12.656, 3.587, 15.434], [-7.133, 1.196, 15.434], [-9.204, 3.986, 15.434], [-11.275, 6.776, 15.434], [-3.682, 1.594, 15.434], [-5.753, 4.384, 15.434], [-7.824, 7.174, 15.434], [-9.895, -5.181, 15.434], [-0.23, 1.993, 15.434], [-2.301, 4.783, 15.434], [-4.372, 7.573, 15.434], [-6.443, 10.363, 15.434], [-0.92, 7.971, 15.434], [-2.991, 10.761, 15.434], [-5.062, -1.594, 15.434], [-1.611, 13.95, 15.434], [-11.736, -4.384, 12.63], [-8.284, -3.986, 12.63], [-10.355, -1.196, 12.63], [-12.426, 1.594, 12.63], [-6.903, -0.797, 12.63], [-8.974, 1.993, 12.63], [-11.045, 4.783, 12.63], [-3.452, -0.399, 12.63], [-5.523, 2.391, 12.63], [-7.594, 5.181, 12.63], [-9.665, 7.971, 12.63], [0.0, 0.0, 12.63], [-2.071, 2.79, 12.63], [-4.142, 5.58, 12.63], [-6.213, 8.37, 12.63], [-0.69, 5.978, 12.63], [-2.761, 8.768, 12.63], [-4.832, 11.558, 12.63], [-1.381, 11.957, 12.63], [-11.966, -2.391, 9.842], [-8.514, -1.993, 9.842], [-10.585, 0.797, 9.842], [-12.656, 3.587, 9.842], [-7.133, 1.196, 9.842], [-9.204, 3.986, 9.842], [-11.275, 6.776, 9.842], [-3.682, 1.594, 9.842], [-5.753, 4.384, 9.842], [-7.824, 7.174, 9.842], [-9.895, -5.181, 9.842], [-0.23, 1.993, 9.842], [-2.301, 4.783, 9.842], [-4.372, 7.573, 9.842], [-6.443, 10.363, 9.842], [-0.92, 7.971, 9.842], [-2.991, 10.761, 9.842], [-5.062, -1.594, 9.842], [-1.611, 13.95, 9.842], [-11.736, -4.384, 7.0], [-8.284, -3.986, 7.0], [-10.355, -1.196, 7.0], [-12.426, 1.594, 7.0], [-6.903, -0.797, 7.0], [-8.974, 1.993, 7.0], [-11.045, 4.783, 7.0], [-3.452, -0.399, 7.0], [-5.523, 2.391, 7.0], [-7.594, 5.181, 7.0], [-9.665, 7.971, 7.0], [0.0, 0.0, 7.0], [-2.071, 2.79, 7.0], [-4.142, 5.58, 7.0], [-6.213, 8.37, 7.0], [-0.69, 5.978, 7.0], [-2.761, 8.768, 7.0], [-4.832, 11.558, 7.0], [-1.381, 11.957, 7.0]]}, "structure_after_dft": {"cell_A": [[-0.0, 15.145, 0.0], [-13.116, -7.573, 0.0], [0.0, 0.0, 35.984]], "symbols": ["Bi", "Bi", "Te", "Te", "Te", "Bi", "Bi", "Te", "Te", "Te", "Bi", "Bi", "Te", "Te", "Te", "Bi", "Bi", "Te", "Te", "Te", "Bi", "Bi", "Te", "Te", "Te", "Bi", "Bi", "Te", "Te", "Te", "Bi", "Bi", "Te", "Te", "Te", "Bi", "Bi", "Te", "Te", "Te", "Bi", "Bi", "Te", "Te", "Te", "Bi", "Bi", "Te", "Te", "Te", "Bi", "Bi", "Te", "Te", "Te", "Bi", "Bi", "Te", "Te", "Te", "Tl", "Tl", "Tl", "Tl", "Tl", "Tl", "Tl", "Tl", "Tl", "Tl", "Tl", "Tl", "Tl", "Tl", "Tl", "Tl", "Tl", "Tl", "Tl", "Tl", "Tl", "Tl", "Tl", "Tl", "Tl", "Tl", "Tl", "Tl", "Tl", "Tl", "Tl", "Tl", "Tl", "Tl", "Tl", "Tl", "Tl", "Tl", "Tl", "Tl", "Tl", "Tl", "Tl", "Tl", "Tl", "Tl", "Tl", "Tl", "Tl", "Tl", "Tl", "Tl", "Tl", "Tl", "Tl", "Tl", "Tl", "Tl", "Tl", "Tl", "Tl", "Tl", "Tl", "Tl", "Tl", "Tl", "Tl", "Tl", "Tl", "Tl", "Tl", "Tl", "Tl", "Tl", "Tl", "Tl", "Tl", "Tl", "Tl", "Tl", "Tl", "Tl", "Tl", "Tl", "Tl", "Tl", "Tl", "Tl", "Tl", "Tl", "Tl", "Tl", "Tl", "Tl", "Tl"], "positions_A": [[-19.459, 1.689, 27.102], [-19.463, 4.238, 23.021], [-17.275, 2.961, 25.034], [-19.456, 1.716, 21.272], [-19.457, 4.217, 28.81], [-15.098, 1.69, 27.099], [-15.093, 4.225, 23.016], [-12.91, 2.948, 25.022], [-15.073, 1.689, 21.271], [-15.088, 4.216, 28.806], [-17.278, 5.484, 27.104], [-17.293, 8.003, 23.019], [-15.092, 6.741, 25.019], [-17.283, 5.485, 21.24], [-17.279, 8.004, 28.808], [-19.468, 9.266, 27.104], [-19.486, 11.78, 23.029], [-17.282, 10.523, 25.038], [-19.493, 9.254, 21.261], [-19.47, 11.79, 28.809], [-12.907, 5.474, 27.097], [-12.896, 7.995, 23.015], [-10.719, 6.734, 25.02], [-12.906, 5.475, 21.234], [-12.904, 7.994, 28.806], [-15.088, 9.265, 27.099], [-15.08, 11.77, 23.029], [-12.898, 10.515, 25.032], [-15.098, 9.245, 21.261], [-15.093, 11.778, 28.809], [-17.278, 13.048, 27.096], [-17.271, 15.586, 23.031], [-15.09, 14.305, 25.04], [-17.28, 13.044, 21.312], [-17.273, 15.573, 28.809], [-8.535, 5.47, 27.099], [-8.527, 8.011, 23.021], [-6.348, 6.739, 25.04], [-8.549, 5.486, 21.268], [-8.53, 7.999, 28.808], [-10.712, 9.256, 27.103], [-10.7, 11.777, 23.02], [-8.526, 10.525, 25.039], [-10.711, 9.266, 21.24], [-10.718, 11.777, 28.81], [-12.907, 13.042, 27.104], [-12.898, 15.554, 23.021], [-10.721, 14.302, 25.041], [-12.888, 13.025, 21.263], [-12.91, 15.566, 28.809], [-8.533, 13.048, 27.111], [-8.551, 15.562, 23.022], [-6.352, 14.316, 25.04], [-8.533, 13.051, 21.232], [-8.541, 15.574, 28.81], [-10.729, 16.83, 27.105], [-10.733, 19.348, 23.016], [-8.546, 18.094, 25.035], [-10.721, 16.821, 21.24], [-10.727, 19.359, 28.806], [-11.748, -4.318, 18.242], [-8.323, -4.034, 18.274], [-10.372, -1.151, 18.286], [-12.467, 1.632, 18.225], [-6.867, -0.813, 18.293], [-8.906, 1.967, 18.24], [-11.02, 4.749, 18.23], [-3.417, -0.388, 18.229], [-5.421, 2.388, 18.155], [-7.545, 5.1, 18.134], [-9.671, 7.911, 18.213], [0.012, 0.026, 18.234], [-2.02, 2.865, 18.146], [-4.132, 5.586, 18.086], [-6.267, 8.283, 18.135], [-0.73, 6.075, 18.149], [-2.853, 8.78, 18.13], [-4.903, 11.506, 18.221], [-1.428, 11.953, 18.224], [-11.966, -2.391, 15.405], [-8.514, -1.993, 15.405], [-10.585, 0.797, 15.405], [-12.656, 3.587, 15.405], [-7.133, 1.196, 15.405], [-9.204, 3.986, 15.405], [-11.275, 6.776, 15.405], [-3.682, 1.594, 15.405], [-5.753, 4.384, 15.405], [-7.824, 7.174, 15.405], [-9.895, -5.181, 15.405], [-0.23, 1.993, 15.405], [-2.301, 4.783, 15.405], [-4.372, 7.573, 15.405], [-6.443, 10.363, 15.405], [-0.92, 7.971, 15.405], [-2.991, 10.761, 15.405], [-5.062, -1.594, 15.405], [-1.611, 13.95, 15.405], [-11.736, -4.384, 12.714], [-8.284, -3.986, 12.714], [-10.355, -1.196, 12.714], [-12.426, 1.594, 12.714], [-6.903, -0.797, 12.714], [-8.974, 1.993, 12.714], [-11.045, 4.783, 12.714], [-3.452, -0.399, 12.714], [-5.523, 2.391, 12.714], [-7.594, 5.181, 12.714], [-9.665, 7.971, 12.714], [0.0, 0.0, 12.714], [-2.071, 2.79, 12.714], [-4.142, 5.58, 12.714], [-6.213, 8.37, 12.714], [-0.69, 5.978, 12.714], [-2.761, 8.768, 12.714], [-4.832, 11.558, 12.714], [-1.381, 11.957, 12.714], [-11.966, -2.391, 10.054], [-8.514, -1.993, 10.054], [-10.585, 0.797, 10.054], [-12.656, 3.587, 10.054], [-7.133, 1.196, 10.054], [-9.204, 3.986, 10.054], [-11.275, 6.776, 10.054], [-3.682, 1.594, 10.054], [-5.753, 4.384, 10.054], [-7.824, 7.174, 10.054], [-9.895, -5.181, 10.054], [-0.23, 1.993, 10.054], [-2.301, 4.783, 10.054], [-4.372, 7.573, 10.054], [-6.443, 10.363, 10.054], [-0.92, 7.971, 10.054], [-2.991, 10.761, 10.054], [-5.062, -1.594, 10.054], [-1.611, 13.95, 10.054], [-11.736, -4.384, 7.311], [-8.284, -3.986, 7.311], [-10.355, -1.196, 7.311], [-12.426, 1.594, 7.311], [-6.903, -0.797, 7.311], [-8.974, 1.993, 7.311], [-11.045, 4.783, 7.311], [-3.452, -0.399, 7.311], [-5.523, 2.391, 7.311], [-7.594, 5.181, 7.311], [-9.665, 7.971, 7.311], [0.0, 0.0, 7.311], [-2.071, 2.79, 7.311], [-4.142, 5.58, 7.311], [-6.213, 8.37, 7.311], [-0.69, 5.978, 7.311], [-2.761, 8.768, 7.311], [-4.832, 11.558, 7.311], [-1.381, 11.957, 7.311]]}}], "notes_on_the_results": {"notes": ["in the slab's own method the sheet's conduction edge lies at −0.21 eV from the Fermi level, so with 0.1 eV of smearing electrons enter that band and hold the Fermi level there; the electron barrier uses HSE06's edge with its spin–orbit shift, which lies at −0.79 eV from that one", "a negative electron barrier means that there is none, and its size is overstated, by up to 0.79 eV, since in the slab's own method, which has no spin–orbit coupling, that band begins to fill so much later"]}, "run_times": ["starting structure from the learned potential PET-MAD, 2 runs (136 to 155 atoms): 48 to 54 s each on 16 vCPUs (AMD EPYC).", "r²SCAN+rVV10 relaxation in our DFT code, 2 runs (136 to 155 atoms): 1,146 to 2,720 s each on 60 vCPUs (Intel Xeon).", "r²SCAN+rVV10 single point in our DFT code, 2 runs (136 to 155 atoms): 287 to 442 s each on 60 vCPUs (Intel Xeon).", "r²SCAN+rVV10 single points on the whole and its two parts in our DFT code, 2 runs (136 to 155 atoms): 419 to 590 s each on 60 vCPUs (AMD EPYC, Intel Xeon).", "single point in r²SCAN+rVV10, in our DFT code (76 atoms): 114 s on 16 vCPUs (AMD EPYC).", "single point in r²SCAN+rVV10, in our DFT code (95 atoms): 134 s on 32 vCPUs (AMD EPYC).", "HSE06 run on the free sheet of Bi₂Te₃ for its spin–orbit shifts, without the coupling, started from r²SCAN, in our DFT code (5 atoms): 61 s on 16 vCPUs (Intel Xeon).", "HSE06 run on the free sheet of Bi₂Te₃ for its spin–orbit shifts, with the coupling, started from r²SCAN, in our DFT code (5 atoms): 1,877 s on 16 vCPUs (Intel Xeon)."]}